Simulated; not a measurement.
{"formula": "VMo3", "space_group": "Fm-3m", "property": "optical response and colour of a metal", "method": {"name": "r²SCAN", "program": "dft", "known_error": "In our tests on 21 metals, its reflectance near 633 nm missed the measured one by 4 percentage points in the median, but by 19 to 28 in copper, TiN and AuAl₂, and in an earlier test by 38 in VN."}, "notes": ["The spectrum is that of independent particles, without local fields or spin–orbit coupling. The free electrons' damping isn't calculated, but taken as 0.1 eV. The transitions between bands are smeared by 0.1 eV, and their lifetimes, which would smooth peaks and dips, are left out.", "A reflectance is a flat surface's at normal incidence, and the colour is that of its mirror reflection in daylight. They and ε are means over polarisations. The film is free-standing and has that mean ε, and the sunlight is AM1.5G. The sphere is far smaller than the wavelength, and a value for a range is a mean over photon energy. The dip is the lowest clear local minimum from 390 to 750 nm, and its place is only rough.", "The lowest plasmon is taken as the first energy at which ε₁ rises through zero with an ε₂ under 2, or under 5 if that zero is sharp. The strongest peak of energy loss can lie far higher. Over 8 eV ε₁ often grazes zero, so the plasmon can be many eV wide, and another zero could have counted. Its energy hasn't been tested against measurement."], "structure": {"cell": {"a": 6.214}, "sites": [["V", "4a", 0, 0, 0], ["Mo", "4b", 0.5, 0.5, 0.5], ["Mo", "8c", 0.25, 0.25, 0.25]], "relaxed_in": "r²SCAN", "starting_structure": "a calculated one from the Open Quantum Materials Database"}, "values": {"unscreened_plasma_energy_of_free_electrons_eV": 7.49, "lowest_plasmon_eV": 11.18, "interband_onset_eV": null, "reflectance_percent": {"450 nm": 57, "550 nm": 59, "633 nm": 60, "650 nm": 61}, "permittivity_at_633_nm": {"ε1": -1.0, "ε2": 29}, "dip_in_reflectance": {"wavelength_nm": 400, "reflectance_percent": 55}, "interband_ε2": {"0.5 eV": 53, "0.75 eV": 28, "1 eV": 41, "1.25 eV": 39, "1.5 eV": 35, "2 eV": 28, "3 eV": 23, "5 eV": 16}, "plasmonic_quality_−ε1/ε2_at_633_nm": 0.04, "colour_CIELAB": {"L*": 81, "a*": 0, "b*": 2, "C*": 2}, "sunlight_absorbed_by_an_opaque_piece_percent": 34, "daylight_through_a_10_nm_film_percent": 15, "absorption_of_a_small_sphere_in_water_um2_per_um3": {"400 to 700 nm": 9.7, "700 to 1350 nm": 3.7}, "mean_interband_ε2_from_800_to_2500_nm": 37}, "ground_state": {"method": "r²SCAN", "program": "dft", "energy_above_hull_meV_per_atom": 3, "magnetic_order": "none"}, "notes_on_the_results": {"notes": ["The mean ε₁ first rises through zero at 2.62 eV, but with an ε₂ of 25 that is too damped to count as a plasmon. The lowest zero that is sharp, or has little loss, is the plasmon at 11.18 eV.", "Up to 8 eV, the mean ε₂ of the transitions between bands has local peaks of 41 at 1.1 eV and 5.7 at 7.7 eV. It is already over 1 at 0.3 eV, the lowest energy that is looked at, so no onset is given. A clear window, in which it stays under 1 just above the plasmon, is looked for only where the plasmon lies under 5 eV.", "The absorption of a small sphere of it in water has no strong, clear peak between 0.5 and 5 eV, but rises to 24 μm² per μm³ by 5 eV. The sphere's plasmon needs ε₁ near −3.5 and a small ε₂."]}, "run_times": {"this_property": ["r²SCAN single point with independent-particle optics (4 atoms, 1,024 k-points, 39 empty bands): 1.9 min on 4 vCPUs (Intel Xeon)."]}}